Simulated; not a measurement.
{"formula": "Cu2MnO4", "space_group": "I4_1/amd", "property": "magnetocrystalline anisotropy and orbital moments", "method": {"name": "r²SCAN with spin–orbit coupling, in the projected form, by second variation", "program": "dft", "known_error": "On insulators with first-row d³ or high-spin d⁵ ions in our tests, it missed the measured anisotropy by up to 0.35 meV per magnetic atom. On eight of those in the DFT code, second variation missed by up to 0.13 meV, which was half of that crystal's measured value, and gave the wrong sign for one with a tiny anisotropy. r²SCAN has no unique form for spins that can tilt. On 60 random magnets with small cells, in the DFT code but with older PAW data and coarser k-meshes, the spin–orbit part in its multicollinear form, which we trust less, differed from the projected form's by a median of 21%, and had the other sign for 6. In the projected form, second variation came within 10% of self-consistent runs for 56 of the 58 of those that had both."}, "notes": ["In the calculated order, spins are opposed in all of the Mn–Mn pairs at 3.80 Å and in none at 5.48 Å. The real crystal's pattern can be another.", "The anisotropy is for 0 K, and includes the dipolar energy. We haven't tested the orbital moments against measurements.", "The remaining notes are on the crystal's structure and ground state.", "In our tests on oxides of divalent Mn or Ni, the gap in r²SCAN with a U was mostly too narrow, by up to 1.8 eV.", "r²SCAN+U can choose the wrong magnetic order, or give one to a crystal that really has none."], "caution": "Some of these results are doubtful; see the notes after them.", "values": {"anisotropy_constant_MJ_per_m3": -0.5, "anisotropy_energy_meV_per_magnetic_atom": -0.25, "easy_plane_at_right_angles_to": "c", "direction_is_clear_of_the_known_error": false, "orbital_moments_μB": {"spins along c": {"Mn": -0.006, "O": -0.002}, "spins along a": {"Mn": -0.012, "O": -0.002}}}, "structure": {"origin_choice": 2, "cell": {"a": 5.483, "c": 10.554}, "sites": [["Cu", "8c", 0, 0, 0], ["Mn", "4b", 0, 0.25, 0.375], ["O", "16h", 0, 0.0239, 0.7462]], "relaxed_in": "r²SCAN+U (U = 3 eV on Cu and 1.7 eV on Mn)", "starting_structure": "a calculated one from the Alexandria database"}, "ground_state": {"method": "r²SCAN+U", "program": "dft", "energy_above_hull_meV_per_atom": 244, "magnetic_order": "antiferromagnetic"}, "notes_on_the_results": {"notes": ["Spin–orbit coupling is added to the collinear state by second variation. In r²SCAN the spin moments within atomic spheres are Mn ±3.60, O ±0.06 μB. This calculation leaves out the U, so its moments and gap differ from the ground state's. Without spin–orbit coupling, and on a rough k-mesh, the gap is about 0.2 eV.", "The spins come out lying in the plane at right angles to c. Along c they cost 0.247 meV per magnetic atom more, so K = −0.50 MJ/m³, to within about 0.04 from the k-points and their smearing. In our tests on insulators semilocal functionals have missed by as much as this K, so which direction is easiest is in some doubt.", "In meV per magnetic atom, the energy along a less that along c is made of −0.221 from spin–orbit coupling in second variation and −0.026 from the dipolar fields between the atoms (without a sample's shape). Half the change in each element's spin–orbit energy is Cu −0.082, Mn −0.154, O +0.018. That splits what two elements cause together equally between them, and would add up to the first part if second order were exact.", "Orbital moments are means over a site's atoms, projected on orthogonalised (Löwdin) atomic orbitals, in second variation, and positive where parallel to the atom's spin.", "The dipolar part is summed over the spin density of the run without spin–orbit coupling. It leaves out each atom's field on itself, taking an atom to be all the points that lie nearest to it. With touching spheres as the atoms, it would be −0.036 meV per magnetic atom, in place of −0.026.", "In its projected form, r²SCAN sees the spin density only along the direction that is being tested, so a tilt of the spins away from that direction has no exchange field.", "The finest k-mesh has 1,000 points, with a smearing of 0.05 eV. The directions are compared by their free energies at that smearing. The PAW data and the cutoff, of 594 eV, are the defaults of the DFT code."]}, "run_times": {"this_property": ["r²SCAN single point (14 atoms, 5×5×5 k-mesh, spin-polarised): 18 s on 4 vCPUs (Intel Xeon).", "NumPy and SciPy, dipolar sum over the spin density: 9 s on 4 vCPUs (Intel Xeon).", "r²SCAN single point with force-theorem magnetic anisotropy, continued from the converged state (14 atoms, 5×5×5 k-mesh, 10×10×10 k-mesh for the non-self-consistent bands, spin-polarised): 3.3 min on 4 vCPUs (Intel Xeon).", "Together these used 15 vCPU-minutes."]}}